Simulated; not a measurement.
{"formula": "CsZnPuCl6", "space_group": "P312", "property": "relaxed structure and formation energy", "method": {"name": "r²SCAN+rVV10", "program": "dft", "known_error": "On compounds of Pa to Cm in our tests, with or without rVV10, it missed over 50 measured formation enthalpies by 0.07 to 0.08 eV per atom and 147 volumes by 2.2% on average."}, "notes": ["A learned potential took the relaxation's first steps, and DFT finished it. No distortion of lower symmetry was looked for, except any that an order of spins or orbitals brings, so the crystal may be unstable against one.", "The values with spin–orbit coupling rest on a further run, with no atom moved and the spins started along c. All the others leave it out. With Pa to Cm we haven't tested the coupling's effect on the formation energy against measurement, and it can differ much between functionals and between programs.", "The hull is built from a list of measured and predicted phases of these elements, in the same method. Most of those were relaxed by a learned potential and then loosely by DFT, which in a few left the potential's cell as it was.", "In our tests the cohesive energies of Th to Cm missed by up to 1 eV per atom.", "The density takes Pu's mass number as 244.", "The formation energy is relative to bcc Cs, hcp Zn, distorted δ-Pu (not its usual form, antiferromagnetic in r²SCAN+rVV10, unlike the real metal) and Cl₂ molecules.", "Our list of phases has no other structure of this formula, so none was compared.", "A partly filled 5f shell has several states in r²SCAN, and a calculation can end in one that is up to 0.1 eV per atom above the lowest, with another gap and another ranking of the magnetic orders.", "The moments on plutonium are the spins alone, without the orbital moment, which opposes the spin and is usually as large or larger. The real moments on plutonium, and their order, may be quite different, or they may vanish. With five 5f electrons plutonium's real moment is about 1 μB at most, and with six it is zero, so a larger spin here doesn't mean a larger real moment.", "Plutonium has no stable isotope, so this crystal is radioactive.", "With spin–orbit coupling a gap in r²SCAN+rVV10 is usually too narrow, so it needn't be nearer the real one than the gap without.", "r²SCAN+rVV10 can choose the wrong magnetic order, or give one to a crystal that really has none."], "caution": "Some of these results are doubtful; see the notes after them.", "values": {"formation_energy_eV_per_atom": -2.069, "energy_above_hull_meV_per_atom": 86, "cohesive_energy_eV_per_atom": 3.63, "band_gap_eV": 1.09, "gap_is_direct": true, "least_direct_gap_eV": 1.09, "density_g_per_cm3": 3.61, "volume_Å3_per_atom": 33.51, "magnetic_order": "ferromagnetic", "kind_of_order_is_decided_in_this_method": false, "net_moment_μB_per_formula_unit": 5.0, "formation_energy_with_spin_orbit_eV_per_atom": -2.058, "band_gap_with_spin_orbit_eV": 0.95, "dimensions_of_bonding": 3, "is_polar": false, "nearest_neighbours_Å": {"Zn–Cl": 2.47, "Pu–Cl": 2.72, "Cs–Cl": 3.43}, "neighbours": {"Cs": "6 Cl at 3.43 Å [CsCl₆ octahedron, angles 78 to 106°]", "Zn": "6 Cl at 2.47 Å [ZnCl₆ octahedron, angles 88 to 95°]", "Pu": "6 Cl at 2.72 Å [PuCl₆ octahedron, angles 78 to 95°]", "Cl": "1 Zn at 2.47 Å, 1 Pu at 2.72 Å and 1 Cs at 3.43 Å"}, "shortest_distances_of_other_pairs_Å": {"Zn–Pu": 3.9}, "lowest_mixture_of_other_formulas": [{"formula": "CsZnCl3", "space_group": "Pnma", "share_of_atoms": 0.556, "formation_energy_eV_per_atom": -1.867, "structure_is_from": "our own calculations"}, {"formula": "PuCl3", "space_group": "P6_3/m", "share_of_atoms": 0.444, "formation_energy_eV_per_atom": -2.514, "structure_is_from": "the Materials Project"}], "energy_above_that_mixture_meV_per_atom": 86}, "structure": {"cell": {"a": 6.759, "c": 7.622}, "sites": [["Cs", "1a", 0, 0, 0], ["Zn", "1d", "1/3", "2/3", 0.5], ["Pu", "1f", "2/3", "1/3", 0.5], ["Cl", "6l", 0.0285, 0.3819, 0.3088]], "relaxed_in": "r²SCAN+rVV10", "before_relaxation": {"source": "a calculated one from the Alexandria database", "space_group": "P312", "cell": {"a": 6.918, "c": 7.666}, "sites": [["Cs", "1a", 0, 0, 0], ["Zn", "1d", "1/3", "2/3", 0.5], ["Pu", "1f", "2/3", "1/3", 0.5], ["Cl", "6l", 0.0242, 0.3892, 0.3088]]}}, "notes_on_the_results": {"notes": ["Opposed spins lay about as low or lower in the rougher runs, and that order may not have been relaxed in the structure by which parallel spins then gained, so the kind of order isn't decided.", "Through its 6 Cl, Zn shares edges with 3 Pu. Through its 6 Cl, Pu shares edges with 3 Zn. That count leaves out Cs.", "A distortion to a lower symmetry strains the crystal by up to 0.3% and shifts atoms by up to 0.03 Å, which is averaged out in the structure that is given.", "The band gap is direct, at M. Both edges of the gap belong to the majority spin. r²SCAN puts the filled 5f levels of plutonium too high and the empty ones too low, so the real gap may be much wider than r²SCAN's, as it was by 1.5 to 2 eV in our tests of three dioxides."]}, "run_times": {"relaxation_and_ground_state": ["The learned potential PET-OMat, first guess at the structure, which DFT may not use (9 atoms): 10 s on 4 vCPUs (AMD EPYC).", "r²SCAN+rVV10 single point, 11 runs (9 atoms, spin-polarised): from 37 s (81 k-points, light settings) to 2.0 min (48 k-points) on 4 vCPUs (Intel Xeon), summing to 14 min.", "r²SCAN+rVV10 single point, 11 runs (spin-polarised): from 29 s (18 atoms, 24 k-points, light settings) to 1.8 min (18 atoms, 72 k-points) on 16 vCPUs (Intel Xeon), summing to 11 min.", "r²SCAN+rVV10 relaxation, 4 runs (spin-polarised): from 3.7 min (18 atoms, 18 k-points, 7 steps) to 5.4 min (9 atoms, 32 k-points, 15 steps) on 16 vCPUs (Intel Xeon), summing to 18 min.", "r²SCAN+rVV10 single point with band energies, 2 runs (9 atoms, 144 k-points, spin-polarised): 93 s (bands at 78 k-points) and 1.7 min (bands at 30 k-points) on 16 vCPUs (Intel Xeon).", "r²SCAN+rVV10 single point with band energies (9 atoms, 3×3×3 k-mesh, bands at 16 k-points, spin-polarised): 2.1 min on 4 vCPUs (Intel Xeon).", "r²SCAN+rVV10+SOC single point with band energies, 2 runs (9 atoms, 3×3×3 k-mesh): 2.6 min (bands at 16 k-points) and 8.4 min (with a search for the band edges over many further k-points) on 16 vCPUs (Intel Xeon).", "Together these used 13 vCPU-hours."]}}